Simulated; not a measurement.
{"formula": "MgZn2S3", "space_group": "Cmc2_1", "property": "Seebeck coefficient against doping and temperature", "of": {"carriers": "electrons"}, "method": {"name": "Boltzmann equation at a constant relaxation time, on HSE06's bands with spin–orbit coupling, as our own script fitted them to its levels and r²SCAN's", "program": "The DFT code and BoltzTraP2 26.3.1", "known_error": "In our only tests with gaps over 1 eV in r²SCAN, on three oxides and TiCoSb, whose gaps reach 2.2 eV, it fell short of all 14 measured coefficients, typically by a third."}, "notes": ["BoltzTraP2 interpolated the bands from 106 k-points that symmetry leaves distinct, and misses further points near the edges by about 1 meV.", "Each mass is that of one parabolic band with as many electrons and the same conductivity or Seebeck coefficient.", "The values without an axis are for grains of all orientations side by side.", "While one sign of carrier conducts, the coefficient depends on how the relaxation time changes with energy, and not on its length. The second set of values has scattering in proportion to the density of states, which in doped crystals missed measurements by more, nearly always falling short, and sometimes had the wrong sign.", "The highest power factor is sought among the dopings of 10¹⁷ to 10²¹ per cm³ that give the coefficient the carriers' own sign, and leave the Fermi level within 0.5 eV of the gap.", "Doping only moves the Fermi level in the static crystal's bands, which is crude at 10²¹ per cm³. Phonon drag and polarons are left out, and whether the crystal can be so doped or so heated isn't calculated.", "The remaining notes are on the crystal's structure and ground state.", "The gap in r²SCAN is typically 20 to 30% too narrow, by our tests."], "caution": "Some of these results are doubtful; see the notes after them.", "values": {"net_doping_per_cm3": [1e+18, 1e+19, 1e+20, 1e+21], "seebeck_coefficient_microvolt_per_K": {"300 K": [-304, -129, -34, null], "600 K": [-394, -205, -66, null], "900 K": [-448, -255, -96, null]}, "seebeck_coefficient_with_scattering_by_density_of_states_microvolt_per_K": {"300 K": [-256, -92, -17, null], "600 K": [-344, -159, -35, null], "900 K": [-395, -204, -54, null]}, "seebeck_coefficient_by_axis_microvolt_per_K": {"a": {"300 K": [-305, -129, -33, null], "600 K": [-394, -205, -66, null], "900 K": [-448, -255, -96, null]}, "b": {"300 K": [-305, -129, -34, null], "600 K": [-394, -205, -66, null], "900 K": [-449, -255, -96, null]}, "c": {"300 K": [-304, -129, -34, null], "600 K": [-394, -205, -66, null], "900 K": [-449, -256, -96, null]}}, "conductivity_over_relaxation_time_1e18_per_ohm_m_s": {"300 K": [0.12, 1.2, 10, null], "600 K": [0.12, 1.1, 10, null], "900 K": [0.11, 1.1, 9.8, null]}, "conductivity_over_relaxation_time_by_axis_1e18_per_ohm_m_s": {"a": {"300 K": [0.12, 1.1, 9.8, null], "600 K": [0.11, 1.1, 9.6, null], "900 K": [0.11, 1.0, 9.4, null]}, "b": {"300 K": [0.12, 1.1, 9.9, null], "600 K": [0.11, 1.1, 9.7, null], "900 K": [0.11, 1.1, 9.5, null]}, "c": {"300 K": [0.13, 1.3, 11, null], "600 K": [0.12, 1.2, 11, null], "900 K": [0.12, 1.2, 11, null]}}, "fermi_level_above_the_conduction_band_bottom_eV": {"300 K": [-0.02, 0.06, 0.31, null], "600 K": [-0.11, 0.03, 0.31, null], "900 K": [-0.21, -0.02, 0.29, null]}, "conductivity_mass_in_electron_masses": {"300 K": [0.23, 0.24, 0.28, null], "600 K": [0.24, 0.25, 0.28, null], "900 K": [0.25, 0.26, 0.29, null]}, "seebeck_mass_in_electron_masses": {"300 K": [0.23, 0.23, 0.24, null], "600 K": [0.23, 0.23, 0.24, null], "900 K": [0.24, 0.24, 0.25, null]}, "highest_power_factor_over_relaxation_time_1e10_W_per_m_K2_s": {"300 K": 1.9, "600 K": 5.4, "900 K": 9.6}, "doping_at_that_power_factor_per_cm3": {"300 K": 1e+19, "600 K": 3e+19, "900 K": 5e+19}, "seebeck_coefficient_at_that_power_factor_microvolt_per_K": {"300 K": -131, "600 K": -134, "900 K": -139}, "gap_of_these_bands_eV": 3.81}, "structure": {"cell": {"a": 11.644, "b": 6.723, "c": 6.317}, "sites": [["Mg", "4a", 0, 0.1704, 0], ["Zn", "8b", 0.1686, 0.3349, 0.4986], ["S", "4a", 0, 0.1779, 0.6125], ["S", "8b", 0.1726, 0.3394, 0.1278]], "relaxed_in": "r²SCAN", "starting_structure": "a calculated one from the Alexandria database"}, "ground_state": {"method": "r²SCAN", "program": "dft", "energy_above_hull_meV_per_atom": 17, "magnetic_order": "none"}, "notes_on_the_results": {"notes": ["The bands are r²SCAN's, corrected by a fit to HSE06's own levels at 38 k-points. Near the edges the fit misses a point that is left out of it by about 2 meV, on average.", "The bands have a gap of 3.81 eV, against a gap of 3.23 eV in r²SCAN with spin–orbit coupling.", "Within 0.3 eV of their bottom, the conduction bands have minima at Γ (one valley).", "A null Seebeck coefficient at one doping is where the Fermi level would lie over 0.5 eV beyond the gap, which wasn't calculated."]}, "run_times": {"this_property": ["r²SCAN+SOC single point with band energies, 4 runs (12 atoms, 36 k-points): from 11 s (bands at 31 k-points) to 24 s (bands at 36 k-points) on 16 vCPUs (AMD EPYC), summing to 62 s.", "Gaussian-process model of a hybrid's correction to the bands, 3 runs: 1 to 2 s each on 4 vCPUs (Intel Xeon), summing to 5 s.", "HSE06+SOC single point with band energies, 2 runs (12 atoms, 3×3×3 k-mesh, light settings): 89 s (bands at 12 k-points) and 2.0 min (bands at 18 k-points) on 16 vCPUs (AMD EPYC).", "BoltzTraP2, band interpolation and Boltzmann transport (12 atoms, 16 bands, 106 irreducible k-points): 9 s on 4 vCPUs (Intel Xeon).", "BoltzTraP2, band interpolation and search for valleys (12 atoms, 16 bands, 106 irreducible k-points): 3 s on 4 vCPUs (Intel Xeon).", "Together these used 74 vCPU-minutes."]}}